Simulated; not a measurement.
{"formula": "MnCrO3", "space_group": "P-1", "property": "relaxed structure and formation energy", "method": {"name": "r²SCAN+U (U = 1.7 eV on Mn and 1 eV on Cr)", "program": "dft", "known_error": "On oxides and halides with a U in our tests, it missed measured formation enthalpies by 0.03 eV per atom and volumes by 1% on average. Its competing phases and elements may have used one too. Put on one zero, their energies agreed within 0.13 meV per atom in nine of ten, but about one magnetic run in fifty ended in another state."}, "notes": ["A learned potential took the relaxation's first steps, and DFT finished it. No distortion of lower symmetry was looked for, except any that an order of spins or orbitals brings, so the crystal may be unstable against one.", "The hull is built from a list of measured and predicted phases of these elements, in the same method. Most of those were relaxed by a learned potential and then loosely by DFT, which in a few left the potential's cell as it was.", "The energies of the metals with a U, and of O₂, F₂ and Cl₂, each have a shift that is fitted to measured formation enthalpies.", "A label such as O1 counts that element's sites, in the structure's order.", "The formation energy is relative to Mn's fitted energy, Cr's fitted energy and O₂'s fitted energy.", "In our tests on oxides, the gap in r²SCAN with a U missed measured ones by 0.5 eV on average, and was about as often too wide as too narrow.", "r²SCAN+U can choose the wrong magnetic order, or give one to a crystal that really has none.", "With a U, an order of the d orbitals can distort a crystal far more than it really does."], "caution": "Some of these results are doubtful; see the notes after them.", "structure": {"cell": {"a": 4.888, "b": 5.025, "c": 5.281, "alpha": 63.41, "beta": 89.2, "gamma": 62.83}, "sites": [["Mn", "2i", 0.1437, 0.2141, 0.4435], ["Cr", "2i", 0.3473, 0.8063, 0.037], ["O", "2i", 0.0512, 0.0017, 0.2532], ["O", "2i", 0.2695, 0.282, 0.7515], ["O", "2i", 0.4193, 0.3362, 0.2302]], "relaxed_in": "r²SCAN+U (U = 1.7 eV on Mn and 1 eV on Cr)", "before_relaxation": {"source": "a calculated one from the Open Quantum Materials Database", "space_group": "R-3", "cell": {"a": 5.096, "c": 13.692}, "sites": [["Mn", "6c", 0, 0, 0.1443], ["Cr", "6c", 0, 0, 0.3481], ["O", "18f", 0.0068, 0.3047, 0.2519]]}}, "values": {"formation_energy_eV_per_atom": -2.17, "energy_above_hull_meV_per_atom": 41, "band_gap_eV": 1.28, "gap_is_direct": false, "least_direct_gap_eV": 1.44, "density_g_per_cm3": 5.14, "volume_Å3_per_atom": 10.02, "magnetic_order": "antiferromagnetic", "kind_of_order_is_decided_in_this_method": false, "net_moment_μB_per_formula_unit": 0.0, "dimensions_of_bonding": 3, "is_polar": false, "nearest_neighbours_Å": {"Mn–O": 1.89, "Cr–O": 1.95}, "neighbours": {"Mn": "6 O at 1.89 to 2.37 Å [MnO₆ octahedron, uneven bonds, angles 77 to 103°]", "Cr": "6 O at 1.95 to 2.03 Å [CrO₆ octahedron, angles 78 to 101°]", "O1": "2 Mn at 1.94 and 2.00 Å and 2 Cr at 2.01 and 2.03 Å", "O2": "2 Cr at 1.95 and 2.02 Å and 2 Mn at 1.96 and 2.15 Å", "O3": "2 Mn at 1.89 and 2.37 Å and 2 Cr at 1.96 and 1.98 Å"}, "shortest_distances_of_other_pairs_Å": {"Mn–Cr": 2.74, "Cr–Cr": 2.85, "Mn–Mn": 2.9}, "lowest_mixture_of_other_formulas": [{"formula": "Mn3CrO6", "space_group": "Ia-3", "share_of_atoms": 0.667, "formation_energy_eV_per_atom": -2.129, "structure_is_from": "our own calculations"}, {"formula": "Cr2O3", "space_group": "R-3c", "share_of_atoms": 0.333, "formation_energy_eV_per_atom": -2.375, "structure_is_from": "the Materials Project"}], "energy_above_that_mixture_meV_per_atom": 41}, "notes_on_the_results": {"notes": ["The crystal's relaxation began in space group R-3 with 10 atoms in the primitive cell, and didn't keep that symmetry.", "Through its 6 O, Mn shares a face with 1 Cr, edges with 3 Mn, and corners with 9 Cr. Through its 6 O, Cr shares a face with 1 Mn, edges with 3 Cr, and corners with 9 Mn.", "Another structure of this formula, one built by analogy in space group P1, lies 14 meV per atom above the crystal.", "The magnetic order is undecided, since the states that were compared may fill their orbitals differently.", "Against the structure on which the magnetic orders were first compared, the lowest one's relaxation strains the crystal by up to 6.0% and shifts atoms by up to 0.13 Å.", "Occupations of the d shells' natural orbitals, out of 1 for each spin, with U = 1 eV on Cr and 1.7 eV on Mn: Mn, majority 0.99 × 3, 0.98, 0.48 and minority 0.24, 0.14, 0.09, 0.07, 0.06; Cr, majority 0.97 × 3, 0.32, 0.31 and minority 0.24 × 2, 0.11, 0.09, 0.08.", "The electrons with a U may settle in several states, and this is the lowest that a search found in this cell. The orbitals with a U have less symmetry than the starting structure, and the atoms were free to follow.", "The band gap is indirect, from the zone-boundary point k = (0, 0.5, 0.5) to the zone-boundary point k = (0.5, 0, −0.5). The least direct gap lies at a point near k = (0.04, 0.31, 0.17). Here k is in the reciprocal axes of the conventional cell."]}, "run_times": {"relaxation_and_ground_state": ["The learned potential PET-OMat, first guess at the structure, which DFT may not use (10 atoms): 11 s on 4 vCPUs (AMD EPYC).", "r²SCAN+U single point, 16 runs (spin-polarised): from 12 s (10 atoms, 320 k-points, light settings) to 34 s (10 atoms, 98 k-points) on 4 vCPUs (AMD EPYC), summing to 5.8 min.", "r²SCAN+U single point, 70 runs (spin-polarised): from 8 s (10 atoms, 210 k-points, light settings) to 68 s (20 atoms, 192 k-points) on 16 vCPUs (AMD EPYC), summing to 23 min.", "r²SCAN+U search for the lowest filling of the orbitals, 3 runs (spin-polarised, light settings): from 17 s to 30 s (both of those: 10 atoms, 3×3×3 k-mesh) on 4 vCPUs (AMD EPYC), summing to 76 s.", "r²SCAN+U relaxation, 16 runs (spin-polarised): from 14 s (10 atoms, 100 k-points, 6 steps) to 1.9 min (20 atoms, 200 k-points, 12 steps) on 16 vCPUs (AMD EPYC), summing to 10 min.", "r²SCAN+U single point with band energies, 3 runs (10 atoms, 392 k-points, spin-polarised): from 21 s (bands at 15 k-points) to 30 s (bands at 324 k-points) on 16 vCPUs (AMD EPYC), summing to 75 s.", "Together these used 9.6 vCPU-hours."]}}